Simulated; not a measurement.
{"formula": "Ba2YTaO6", "space_group": "I4/m", "property": "point defect", "of": {"defect": "Ta on Y's site"}, "method": {"name": "r²SCAN supercell at one k-point, searched from several starting structures in PBEsol, corrected for its size, and set against HSE06's band edges", "program": "VASP 6.6.1, with our DFT code for the band edges and the permittivity, and pydefect 0.10.1 for the correction"}, "notes": ["Charges from +2 to −4 were calculated, in a supercell of 60 atoms whose images lie 10.3 Å apart. There, at one mean-value k-point, away from Γ, VASP relaxed 24 defect structures with PBEsol, and then, with r²SCAN, the best at each charge that the defect held. A relaxation stops, often at its first step in the second functional, once it is predicted to gain under 4 meV more in the first or 8 meV in the second, and that gain is counted. One that runs out of steps may have up to 50 meV left. The size correction (after Kumagai and Oba) uses a static permittivity of 34 to 36 by axis.", "Where Ta has a partly filled d or f shell, its levels are less sure, since r²SCAN misplaces such a shell.", "Each charge's spin was chosen at a k-point that splits degenerate levels, and in PBEsol unless another came close there, so a higher one may be the true one. Only the nearest neighbours are listed, so longer bonds may be left out. In such a compound of Ta, HSE06's gap may be too wide as well as too narrow, and the levels' depths err with it. The edges' error also passes into the formation energies of charged states, and of those with a shallow or localised carrier.", "The remaining notes are on the crystal's structure and ground state.", "In a wide-gap oxide of Ti, V, Nb, Ta, Mo or W, the gap in r²SCAN is typically 0 to 15% below the measured edge of absorption, by our tests."], "caution": "Some of these results are doubtful; see the notes after them.", "structure": {"cell": {"a": 5.965, "c": 8.48}, "sites": [["Ba", "4d", 0, 0.5, 0.25], ["Y", "2a", 0, 0, 0], ["Ta", "2b", 0, 0, 0.5], ["O", "4e", 0, 0, 0.2645], ["O", "8h", 0.2394, 0.29, 0]], "relaxed_in": "r²SCAN", "starting_structure": "a calculated one from the Materials Project"}, "values": {"host_band_gap_eV": 5.06, "stable_charges": [2, 1, -1], "transition_levels": [{"charges": "+2/+1", "above_valence_band_eV": 4.62, "below_conduction_band_eV": 0.44, "kind": "electron localised at the defect"}, {"charges": "+1/-1", "above_valence_band_eV": 4.87, "below_conduction_band_eV": 0.19}], "formation_energy_with_fermi_level_at_valence_band_top_eV": {"+2": -8.32, "+1": -3.7, "0": 1.35, "-1": 6.04}, "formation_energy_with_fermi_level_in_mid_gap_eV": -3.26, "growth_for_these_energies": {"favours_the_defect": "most", "chemical_potentials_from_elements_at_0_K_eV": {"Ta": 0.0, "Y": -2.95}, "in_equilibrium_with": ["elemental Ta", "solid Ba₅Ta₄O₁₅ from the Materials Project"]}, "opposite_growth": {"chemical_potentials_from_elements_at_0_K_eV": {"Ta": -11.2, "Y": -8.14}, "in_equilibrium_with": ["O₂ gas at 1000 K and 1 bar", "solid BaO from the Materials Project", "solid BaY₂O₄ from the Materials Project"], "adds_to_formation_energy_eV": 6.01}, "unpaired_electrons": {"+2": 0, "+1": 1, "-1": 3}, "capture_of_a_carrier": {"charge_before": 1, "captures": "hole", "zero_phonon_line_eV": 4.62, "relaxation_energy_eV": 1.13, "mean_phonon_energy_meV": 73, "huang_rhys_factor": 15.4, "classical_barrier_to_nonradiative_capture_eV": 2.7, "emission_peak_if_radiative_eV": 3.49, "emission_width_at_300_K_eV": 0.72}}, "ground_state": {"method": "r²SCAN", "program": "our DFT code", "energy_above_hull_meV_per_atom": 0, "magnetic_order": "none"}, "notes_on_the_results": {"notes": ["Aligned by the mean electrostatic potential, HSE06's valence-band top lies 0.73 eV below r²SCAN's, and its conduction-band bottom 0.28 eV above r²SCAN's, whose gap is 4.05 eV with the supercell's settings. These values leave out spin–orbit coupling, which narrows the ground state's gap by 0.07 eV. Unless it is said below, a deep level stays put while those edges move, so its depth changes by that edge's shift.", "At the level (+2/+1) the electron is localised on a single Ta (one with 6 O neighbours). Its energy is taken from the orbital that it fills, in the distorted cell with that orbital empty, since r²SCAN would spread it out, and moves with the conduction-band bottom from r²SCAN to HSE06. The level (+1/−1) takes more than one electron at once (negative U), and there the charge 0 lies 0.18 eV higher.", "At a charge of +2, it has 6 O at 2.02 Å, where Y had 6 O at 2.24 Å. At a charge of −1, with three unpaired electrons and 44% of the atoms' spin on one Ta, it has 6 O at 2.12 Å, where Y had 6 O at 2.24 Å. At a charge of +1 the defect has the localised electron. 64% of its orbital is on one Ta. The Ta's 6 bonds to O, of 2.02 Å, change by between −0.02 and +0.10 Å.", "At a charge of +1 the defect can capture a hole from the valence-band top, which frees 4.62 eV. The atoms then move, by 1.9 amu^½ Å in mass-weighted distance, and give 1.13 eV to phonons, so the emission peaks at 3.49 eV. Of that relaxation, 0.63 eV is the correction for the cell's size, mostly for the ions' polarisation beyond it. The motion and its forces are only those within the cell. By the forces that set off that motion, the phonons' mean energy is 73 meV, and so the Huang–Rhys factor is 15. That makes the band 0.68 eV wide at half its height in the cold, and 0.72 eV at 300 K. The two states' parabolas cross 2.7 eV up, which is the classical barrier to capture without light. Any error in HSE06's gap passes into these energies. Stiff modes rule the phonons' mean energy, so the Huang–Rhys factor is a lower bound. This isn't the light of a transition within Ta's own d or f shells, which wasn't calculated. The hole is taken from its band's edge, though by this method it first traps itself in this crystal, by 0.49 eV, which would lower the zero-phonon line by as much. In our tests in GaN, this method's emission peaks were 0.15 to 0.9 eV too low.", "O₂ is taken as no richer than at 1000 K and 1 bar, and all else is at 0 K. With the Fermi level less than 4.16 eV above the valence-band top its energy is below zero, so it would form until it had pushed the Fermi level back."], "on_the_method": {"known_error": "This sort of defect wasn't checked systematically, but donors' levels deeper than 0.1 eV were 0.4 eV from measured ones on average, and anion vacancies' 0.6 eV; formation energies were 0.5 eV off for Schottky and Frenkel pairs, nearly all in halides, and a like calculation of neutral oxygen vacancies was 0.8 eV off."}}, "run_times": {"this_property": ["Our DFT code, HSE06 single point with band energies (10 atoms, 4×4×4 k-mesh, bands at 2 k-points): 33 s on 16 vCPUs (Intel Xeon).", "Our DFT code, r²SCAN single point with band energies (10 atoms, 5×5×5 k-mesh, bands at 4 k-points): 14 s on 4 vCPUs (Intel Xeon).", "Our DFT code, r²SCAN DFPT Γ-point phonons, permittivity and Born charges with their ground state (10 atoms, 4×4×4 k-mesh, further k-points of its own for the field's response): 20 s on 16 vCPUs (AMD EPYC).", "pydefect, finite-size charge corrections, 30 runs: 1 to 3 s each on 4 vCPUs (AMD EPYC), summing to 65 s.", "Its runs, timed or not, include those on the perfect crystal, and any on an element, but not those behind its hull of competing phases."]}}